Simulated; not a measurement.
{"formula": "AlTiTaO6", "space_group": "P4_2nm", "property": "piezoelectric response", "method": {"name": "r²SCAN, from the Berry phases and stresses of strained cells, the Born charges and the vibrations at Γ, at 0 K", "program": "dft", "known_error": "In our tests of r²SCAN on three crystals like wurtzite, d₃₃ was 2 to 20% from the measured one, and a soft crystal's coefficients, or those whose electrons' and atoms' parts largely cancel, can be much further off."}, "notes": ["The values leave out spin–orbit coupling.", "The remaining notes are on the crystal's structure and ground state.", "The gap in r²SCAN is typically 20 to 30% too narrow, by our tests."], "values": {"largest_longitudinal_e_C_per_m2": null, "largest_longitudinal_d_pC_per_N": null, "largest_shear_d_pC_per_N": null, "size_of_hydrostatic_d_pC_per_N": null, "largest_longitudinal_g_mV_m_per_N": null, "largest_thickness_coupling_k2_percent": null, "largest_shear_thickness_coupling_k2_percent": null, "largest_clamped_film_e31f_C_per_m2": null, "largest_harvesting_figure_GPa": null, "e_C_per_m2": null, "d_pC_per_N": null}, "structure": {"cell": {"a": 4.575, "c": 8.867}, "sites": [["Al", "2a", 0, 0, 0], ["Ti", "2a", 0, 0, 0.3311], ["Ta", "2a", 0, 0, 0.6661], ["O", "4c", 0.1918, 0.1918, 0.1624], ["O", "4c", 0.1955, 0.1955, 0.8379], ["O", "4c", 0.2008, 0.2008, 0.4988]], "relaxed_in": "r²SCAN", "starting_structure": "a calculated one from the Materials Project"}, "ground_state": {"method": "r²SCAN", "program": "dft", "energy_above_hull_meV_per_atom": 25, "magnetic_order": "none"}, "notes_on_the_results": {"notes": ["No reliable coefficients were found. A vibration at Γ is imaginary, at 28i cm⁻¹, so in r²SCAN the crystal would distort, unless zero-point motion or heat holds it. The response to a strain is given only at a minimum. That vibration's kinetic energy is 73% Ta and 27% Ti. Moving the atoms along the vibration at 28i cm⁻¹ would lower the space group to Cm or Pc, or further, depending on how its components are combined."]}, "run_times": {"this_property": ["r²SCAN DFPT Γ-point phonons, permittivity and Born charges with their ground state (18 atoms, 72 k-points, further k-points of its own for the field's response): 30 s on 16 vCPUs (AMD EPYC).", "r²SCAN DFPT Γ-point phonons with their ground state (18 atoms, 294 k-points): 84 s on 16 vCPUs (AMD EPYC).", "Together these used 30 vCPU-minutes."]}}